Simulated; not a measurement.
{"formula": "SrAg2Al5", "space_group": "Immm", "property": "phonon-limited electrical resistivity", "method": {"name": "Harmonic phonons and their coupling to the electrons by linear response in r²SCAN, without spin–orbit coupling, and then the Boltzmann equation, whose result our own script scales to the converged plasma energy", "program": "dft", "known_error": "In our tests it gave 0.35 to 1.6 times the measured resistivities of 37 compounds, and typically 0.85 times."}, "notes": ["The mesh of phonons stands for a supercell 11 Å wide. The electrons' smearing of 0.4 eV, with which the phonons were calculated, can hide a weak charge-density wave. For the sums over the Fermi surface, the phonons and their coupling were interpolated onto a much denser mesh.", "The resistivity that is given without an axis is the inverse of the conductivity's mean over directions, the mean free path is a mean too, and the plasma energy a root mean square.", "In our tests on 20 superconductors, λ in r²SCAN was typically 1.5 times the value inferred from experiment."], "caution": "Some of these results are doubtful; see the notes after them.", "values": {"resistivity_300K_microohm_cm": 13, "resistivity_by_axis_300K_microohm_cm": {"a": 9.5, "b": 18, "c": 15}, "resistivity_rise_300K_percent_per_K": 0.37, "resistivity_77K_microohm_cm": 2.0, "resistivity_of_8nm_wire_along_best_of_three_axes_300K_microohm_cm": 23, "current_weighted_mean_free_path_300K_nm": 13, "drude_lifetime_300K_fs": 13, "electronic_thermal_conductivity_by_wiedemann_franz_300K_W_per_m_K": 55, "plasma_energy_eV": 5.4, "plasma_energy_by_axis_eV": {"a": 6.4, "b": 4.6, "c": 4.9}, "root_mean_square_fermi_speed_1e6_m_per_s": 0.93, "states_of_both_spins_at_fermi_level_per_eV_per_atom": 0.25, "electron_phonon_coupling_lambda": 0.34, "transport_electron_phonon_coupling": 0.33, "phonon_energy_below_which_half_of_the_transport_coupling_lies_meV": 18, "phonon_energy_below_which_half_of_the_resistivity_at_77K_lies_meV": 11}, "structure": {"cell": {"a": 4.171, "b": 7.497, "c": 10.139}, "sites": [["Sr", "2a", 0, 0, 0], ["Ag", "4j", 0.5, 0, 0.2499], ["Al", "2d", 0.5, 0, 0.5], ["Al", "8l", 0, 0.1839, 0.3573]], "relaxed_in": "r²SCAN", "starting_structure": "a calculated one from the Open Quantum Materials Database"}, "ground_state": {"method": "r²SCAN", "program": "dft", "energy_above_hull_meV_per_atom": 18, "magnetic_order": "none"}, "notes_on_the_results": {"notes": ["In μΩ cm, the resistivity is 1207 times the transport coupling, λ_tr, over the square of the plasma energy in eV, times 0.95 for how fully 300 K excites the phonons, and times 0.99 for the rest: the current favours the states that scatter least, and the bands change within kT of the Fermi level. The rise with temperature and the value at 77 K are by Ziman's formula, which at 77 K lay 10 to 80% above the full Boltzmann equation in our tests.", "The wire is a square one along a, the best of three directions at right angles, whose walls scatter every electron diffusely. Wires in other directions may differ: in our two tests on cubic metals, they gave up to 7% more in NiAl, and about twice as much in ReO₃.", "The mean free path isn't scaled to the converged plasma energy, and its convergence with the mesh for the Fermi surface wasn't checked. With an eighth of the points on the mesh for the Fermi surface, the resistivity comes out 1% lower, and the wire's differs by 1%. The full mesh's density of states is within 3% of the converged one. The phonons' own mesh wasn't refined. At q = (0, 0.5, 0.5) and q = (0.5, 0.5, 0) in the reciprocal axes of the cell that is given, where a distortion would double the primitive cell, the phonons are merely interpolated, so an instability there could be missed."]}, "run_times": {"this_property": ["r²SCAN single point, 2 runs (8 atoms): 6 s (72 k-points) and 16 s (540 k-points) on 4 vCPUs (Intel Xeon).", "r²SCAN relaxation (8 atoms, 288 k-points, 3 steps): 6 s on 16 vCPUs (Intel Xeon).", "r²SCAN DFPT electron–phonon coupling with its ground state, Boltzmann resistivity and Eliashberg equations (8 atoms, 432 k-points, 16-point q-mesh, 8,192-point fine k- and q-mesh): 53 min on 60 vCPUs (Intel Xeon).", "Together these used 53 vCPU-hours."]}}